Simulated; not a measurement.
{"formula": "C22H14O3", "space_group": "P-1", "property": "spin–orbit splittings at the band edges", "method": {"name": "r²SCAN with spin–orbit coupling", "program": "dft", "known_error": "In our tests on 11 semiconductors with no atom heavier than tellurium, r²SCAN's split-off energies were typically 5% under the measured ones (in Carrier and Wei, arXiv:cond-mat/0403409), while its gaps are usually too narrow, and its spin splittings have had only one test against measurement (Sakano et al., arXiv:1205.3005)."}, "notes": ["The bands, and so the gap, were made self-consistent with spin–orbit coupling, with no atom moved.", "The crystal has an inversion, which with time reversal keeps every level twofold, so no band's spins are split.", "Coordinates of k are in the reciprocal axes of the conventional cell.", "The remaining notes are on the crystal's structure and ground state.", "In a crystal of molecules, the gap in r²SCAN+rVV10 was typically 35 to 45% narrower than by G₀W₀ in our tests."], "values": {"r²SCAN_gap_without_the_coupling_eV": 2.96, "r²SCAN_gap_with_the_coupling_eV": 2.96, "valence_top_at": "near k = (−0.33, 0.08, 0.42)", "conduction_bottom_at": "near k = (0.21, 0.42, 0.25)", "valence_spin_splitting_meV": 0, "valence_spin_splitting_coefficient_α_eV_Å": 0, "conduction_spin_splitting_meV": 0, "conduction_spin_splitting_coefficient_α_eV_Å": 0}, "structure": {"cell": {"a": 9.523, "b": 9.987, "c": 9.97, "alpha": 62, "beta": 78.69, "gamma": 65.74}, "sites": [["C", "2i", 0.0006, 0.1851, 0.3038], ["C", "2i", 0.0526, 0.4185, 0.2869], ["C", "2i", 0.0551, 0.0246, 0.3279], ["C", "2i", 0.1034, 0.4664, 0.7736], ["C", "2i", 0.0946, 0.2475, 0.3308], ["C", "2i", 0.1254, 0.3538, 0.9262], ["C", "2i", 0.134, 0.6484, 0.2353], ["C", "2i", 0.1613, 0.4706, 0.2944], ["C", "2i", 0.1854, 0.8892, 0.0276], ["C", "2i", 0.2064, 0.7241, 0.0879], ["C", "2i", 0.2045, 0.9215, 0.3819], ["C", "2i", 0.2305, 0.4728, 0.6767], ["C", "2i", 0.2435, 0.1405, 0.3862], ["C", "2i", 0.2471, 0.9636, 0.8869], ["C", "2i", 0.2737, 0.25, 0.9813], ["C", "2i", 0.2909, 0.6352, 0.0049], ["C", "2i", 0.2993, 0.9779, 0.413], ["C", "2i", 0.3087, 0.3576, 0.3649], ["C", "2i", 0.3321, 0.8736, 0.8059], ["C", "2i", 0.354, 0.7094, 0.8648], ["C", "2i", 0.3782, 0.368, 0.7319], ["C", "2i", 0.4, 0.2572, 0.8845], ["H", "2i", -0.0176, 0.9771, 0.3066], ["H", "2i", 0.027, 0.3485, 1.0017], ["H", "2i", 0.1149, 0.7344, 0.7386], ["H", "2i", 0.1198, 0.9574, 0.0921], ["H", "2i", 0.2124, 0.5582, 0.5577], ["H", "2i", 0.2291, 0.0916, 0.8398], ["H", "2i", 0.2471, 0.7957, 0.3997], ["H", "2i", 0.2901, 0.162, 0.0997], ["H", "2i", 0.3062, 0.5081, 0.0484], ["H", "2i", 0.3807, 0.9319, 0.6962], ["H", "2i", 0.4177, 0.6403, 0.8004], ["H", "2i", 0.4153, 0.8986, 0.4551], ["H", "2i", 0.4756, 0.3743, 0.6553], ["H", "2i", 0.5153, 0.1759, 0.9278], ["O", "2i", 0.0533, 0.7239, 0.3071], ["O", "2i", 0.3421, 0.1942, 0.4114], ["O", "2i", 0.4049, 0.3944, 0.3888]], "relaxed_in": "r²SCAN+rVV10", "starting_structure": "a measured one from the Crystallography Open Database"}, "ground_state": {"method": "r²SCAN+rVV10", "program": "dft", "energy_above_hull_meV_per_atom": 217, "magnetic_order": "none"}, "notes_on_the_results": {"notes": ["Without the coupling, neither edge is a threefold level that lies clear of the other bands, so no split-off energy is given.", "The remaining notes are on the crystal's structure and ground state.", "Its volume ends 6% smaller than in the measured structure from which it began. The calculation leaves out thermal and zero-point expansion."]}, "run_times": {"this_property": ["r²SCAN single point, 2 runs (78 atoms): 14 s (3×3×3 k-mesh) and 1.8 min (4×4×4 k-mesh) on 16 vCPUs (Intel Xeon).", "r²SCAN single point with band energies, 2 runs (78 atoms, 3×3×3 k-mesh): 34 s (bands at 76 k-points) and 1.9 min (bands at 69 k-points) on 16 vCPUs.", "r²SCAN+SOC single point with band energies (78 atoms, 3×3×3 k-mesh, with a search for the band edges over many further k-points): 1.8 min on 16 vCPUs (Intel Xeon).", "Together these used 1.7 vCPU-hours."]}}